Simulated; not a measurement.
{"series": "Ir(MeCp)(chd)* + O* → Ir(cyclo[C(CH2)CHCHCHCH])(chd)* + OH* (MeCp is methylcyclopentadienyl, C6H7) (chd is 1,3-cyclohexadiene, C6H8) on Ir(211)", "what_changes": "the layer that covers the face", "about": "These values are gathered from the members' own records, and the series may have further members that aren't given here. A pair of members is compared in the methods that have both. The methods disagree on it if two put it in opposite orders, each by more than any stated margin, and it's otherwise too close to tell if one is within that margin. Signs are counted likewise. A percentage is null where the mean size is within the margin. Agreement between methods doesn't show that they're right.", "quantities": [{"quantity": "the top above the reactants, in eV", "methods_and_checks": ["Plane-wave PAW DFT. rev-vdW-DF2 made the structures and vibrations, from starts that learned potentials proposed, and r²SCAN+rVV10, optB88-vdW and RPBE are single points on those structures. optB88-vdW is close kin to rev-vdW-DF2, so their agreement shows little. RPBE has no dispersion, so it binds large fragments too weakly, to the slab and to each other. A star marks what is adsorbed. Energies are electronic, with no zero-point energy unless they say so. PET-MAD ran with D3 dispersion. A covered cell keeps its whole layer, and no barrier to getting through that is counted. Against 15 barriers of small molecules on Ru, Rh, Ir and NiAl, derived from measurements (three are those of functionals that match molecular beams, one of them RPBE), the mean absolute error was 0.41 eV (46% of the mean size) in rev-vdW-DF2, 0.50 (55%) in r²SCAN+rVV10, 0.35 (39%) in optB88-vdW and 0.16 (18%) in RPBE. On average rev-vdW-DF2 put the 7 from the gas 0.56 eV (77%) too low, the 5 splittings on the surface 0.29 eV (31%) too low and the 3 recombinations 0.28 eV (22%) too high. In rev-vdW-DF2, 29 differences between them of over 0.2 eV (0.87 on average) were 58% off, and 86% had the right sign. So rev-vdW-DF2 missed our pass mark (0.2 eV and 25%, with differences under 50% off and 85% right in sign). RPBE met it. Trends between faces are barely tested. No measured case had a halogen, a precursor or a large ligand, or was on Mo or a silicide. That check is of clean faces. Among spectators only two values were checked, water's binding among O on Ru and CO's barrier to burning among O on Rh (with 0.44 of a layer, against the measured 0.5), and the mean absolute error was 0.18 eV (20% of the mean size) in rev-vdW-DF2, 0.33 (37%) in r²SCAN+rVV10, 0.18 (21%) in optB88-vdW and 0.27 (30%) in RPBE. These are too few for a pass."], "members": [{"member": "none", "rev-vdW-DF2": 2.18, "r²SCAN+rVV10": 2.28, "optB88-vdW": 2.23, "RPBE": 2.51}, {"member": "O*, 14 in the cell, or 7.7 a nm²", "note": "Its own record lists doubts.", "rev-vdW-DF2": 0.78, "r²SCAN+rVV10": 0.74, "optB88-vdW": 0.72, "RPBE": 0.94}], "agreement": {"margin": 0.05, "all methods but RPBE": {"on_each_member's_sign": {"agree": 2, "disagree": 0}, "on_each_pair's_order": {"agree": 1, "disagree": 0}}, "all methods": {"on_each_member's_sign": {"agree": 2, "disagree": 0}, "on_each_pair's_order": {"agree": 1, "disagree": 0}}, "r²SCAN+rVV10 against rev-vdW-DF2": {"on_each_member's_sign": {"agree": 2, "disagree": 0}, "on_each_pair's_order": {"agree": 1, "disagree": 0}, "mean_difference": 0.03, "mean_absolute_difference_as_percent_of_the_mean_size": 4.7, "mean_absolute_difference_in_changes_between_members_as_percent_of_their_mean_size": 10.0}, "optB88-vdW against rev-vdW-DF2": {"on_each_member's_sign": {"agree": 2, "disagree": 0}, "on_each_pair's_order": {"agree": 1, "disagree": 0}, "mean_difference": -0.005, "mean_absolute_difference_as_percent_of_the_mean_size": 3.7, "mean_absolute_difference_in_changes_between_members_as_percent_of_their_mean_size": 7.9}, "RPBE against rev-vdW-DF2": {"on_each_member's_sign": {"agree": 2, "disagree": 0}, "on_each_pair's_order": {"agree": 1, "disagree": 0}, "mean_difference": 0.245, "mean_absolute_difference_as_percent_of_the_mean_size": 16.6, "mean_absolute_difference_in_changes_between_members_as_percent_of_their_mean_size": 12.1}}}]}